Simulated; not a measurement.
{"formula": "La2Ni6Al", "space_group": "P-3m1", "property": "relaxed structure and formation energy", "method": {"name": "r²SCAN", "program": "dft", "known_error": "On alloys and other crystals with few anions or none in our tests, it missed measured formation enthalpies by 0.05 eV per atom and volumes by 1.5% on average. Its competing phases and elements may have used any of our builds. Put on one zero, their energies agreed within 0.13 meV per atom in nine of ten, but about one magnetic run in fifty ended in another state."}, "notes": ["A learned potential took the relaxation's first steps, and DFT finished it. No distortion of lower symmetry was looked for, except any that an order of spins or orbitals brings, so the crystal may be unstable against one.", "The hull is built from a list of measured and predicted phases of these elements, in the same method. Most of those were relaxed by a learned potential and then loosely by DFT, which in a few left the potential's cell as it was.", "In our tests the cohesive energies of 22 transition metals missed by 0.4 eV per atom on average, and a compound carries its elements' errors in proportion.", "The states at the Fermi level are averaged over about 0.1 eV.", "The formation energy is relative to double hcp La, ferromagnetic fcc Ni and fcc Al.", "Our list of phases has no other structure of this formula, so none was compared."], "structure": {"cell": {"a": 5.303, "c": 5.782}, "sites": [["La", "2d", "1/3", "2/3", 0.1966], ["Ni", "6i", 0.1675, 0.8325, 0.671], ["Al", "1a", 0, 0, 0]], "relaxed_in": "r²SCAN", "before_relaxation": {"source": "a guess, made by putting other elements into a known structure and scaling its cell", "space_group": "P-3m1", "cell": {"a": 5.289, "c": 5.833}, "sites": [["La", "2d", "1/3", "2/3", 0.2001], ["Ni", "6i", 0.1709, 0.8291, 0.674], ["Al", "1a", 0, 0, 0]]}}, "values": {"formation_energy_eV_per_atom": -0.269, "energy_above_hull_meV_per_atom": 104, "cohesive_energy_eV_per_atom": 4.64, "band_gap_eV": 0.0, "states_at_fermi_level_per_eV_per_atom": 0.33, "unenhanced_sommerfeld_coefficient_mJ_per_K2_per_mol_of_atoms": 0.77, "density_g_per_cm3": 7.75, "volume_Å3_per_atom": 15.65, "magnetic_order": "none", "dimensions_of_bonding": 3, "is_polar": false, "nearest_neighbours_Å": {"Ni–Al": 2.45, "La–Ni": 2.76}, "neighbours": {"La": "12 Ni (6 at 2.76, 3 at 3.14 and 3 at 3.40 Å), 3 Al at 3.27 Å and 3 La at 3.81 Å", "Ni": "1 Al at 2.45 Å, 6 Ni (2 at 2.51, 2 at 2.64 and 2 at 2.67 Å) and 4 La (2 at 2.76, 1 at 3.14 and 1 at 3.40 Å)", "Al": "6 Ni at 2.45 Å and 6 La at 3.27 Å [distorted icosahedron]"}, "lowest_mixture_of_other_formulas": [{"formula": "LaNi4Al", "space_group": "Cmmm", "share_of_atoms": 0.571, "formation_energy_eV_per_atom": -0.419, "structure_is_from": "the Materials Project"}, {"formula": "La7Ni16", "space_group": "I-42m", "share_of_atoms": 0.365, "formation_energy_eV_per_atom": -0.278, "structure_is_from": "the Materials Project"}, {"formula": "LaNi2Al", "space_group": "R-3m", "share_of_atoms": 0.064, "formation_energy_eV_per_atom": -0.5, "structure_is_from": "Alexandria"}], "energy_above_that_mixture_meV_per_atom": 104}, "notes_on_the_results": {"notes": ["No lower state came from starting with parallel spins."]}, "run_times": {"relaxation_and_ground_state": ["The learned potential PET-OMat, first guess at the structure, which DFT may not use (9 atoms): 7 s on 4 vCPUs (AMD EPYC).", "r²SCAN single point, 5 runs (9 atoms): from 8 s (288 k-points, light settings) to 19 s (900 k-points) on 4 vCPUs (AMD EPYC), summing to 67 s.", "r²SCAN relaxation, 2 runs (9 atoms): 11 s (900 k-points, 4 steps) and 12 s (336 k-points, 7 steps) on 16 vCPUs (AMD EPYC).", "r²SCAN single point with band energies (9 atoms, 448 k-points, bands at 199 k-points): 10 s on 16 vCPUs (AMD EPYC).", "Together these used 14 vCPU-minutes."]}}